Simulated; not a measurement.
{"formula": "Bi2O3", "space_group": "P2_1/c", "property": "sound speeds, the Debye temperature, and rough estimates of the thermal conductivity", "method": {"name": "Christoffel's equation for sound, starting from the crystal as relaxed in revTPSS", "program": "VASP 6.6.1", "run_in": "revTPSS", "by_quantity": ["Debye temperature, longitudinal speed of sound, transverse speed of sound: revTPSS, from the elastic constants"], "in_general": "The elastic constants, from strained cells in the ground state's own method, give the speeds and the Debye temperature. Cahill's model gives the conductivity of a glass, and Slack's formula a rough one for the crystal, with no scattering calculated and the anharmonicity guessed from Poisson's ratio. In our test on 51 measured crystals, with r²SCAN's elastic constants, Slack's was typically off by a factor of 2.6, either way. The ground state's own program gives the stresses. Our own scripts fit the elastic constants to them, and apply the published formulas."}, "structure": {"cell": {"a": 5.894, "b": 8.101, "c": 7.453, "beta": 112.41}, "sites": [["Bi", "4e", 0.0223, 0.1875, 0.367], ["Bi", "4e", 0.4609, 0.5444, 0.7243], ["O", "4e", 0.2291, 0.5328, 0.9869], ["O", "4e", 0.2645, 0.5509, 0.3761], ["O", "4e", 0.2774, 0.2035, 0.2077]], "relaxed_in": "revTPSS", "starting_structure": "a measured one from the Crystallography Open Database"}, "values": {"longitudinal_sound_speed_of_a_polycrystal_in_km/s": 3.33, "shear_sound_speed_of_a_polycrystal_in_km/s": 1.81, "Debye_mean_of_the_sound_speeds_in_km/s": 1.99, "highest_sound_speed_in_any_direction_in_km/s": 4.01, "lowest_sound_speed_in_any_direction_in_km/s": 1.32, "acoustic_impedance_of_a_polycrystal_in_MRayl": 31.4, "Debye_temperature_from_the_elastic_constants_in_K": 233, "least_lattice_thermal_conductivity_at_300_K_by_Cahill's_model_in_W/(m_K)": 0.57, "lattice_thermal_conductivity_at_300_K_by_Slack's_formula_in_W/(m_K)": 1.4}, "notes_on_the_results": {"notes": ["Sound, from the elastic constants by VASP's revTPSS: in a polycrystal 3.33 km/s lengthwise and 1.81 in shear, from a bulk modulus of 63.3 GPa, a shear modulus of 30.9 GPa and a density of 9.41 g/cm³. Its acoustic impedance is 31.4 MRayl.", "The three waves' speeds in km/s are 3.43, 2.18 and 1.87 along a; 2.84, 2.26 and 1.61 along b; 3.60, 1.86 and 1.61 along c. Over all directions they range from 1.32 to 4.01.", "Debye temperature: 233 K, from a mean speed of 1.99 km/s, which is over the single crystal's directions and weights the slowest waves most.", "Cahill's model gives 0.57 W/(m K) at 300 K for the conductivity that its lattice would have as a glass, which is roughly the least that it could have.", "Slack's formula gives 1.4 W/(m K) at 300 K, for 20 atoms in the primitive cell and a Grüneisen parameter of 1.71, which is only guessed from Poisson's ratio, 0.29. No scattering of phonons was calculated."]}, "run_times": {"this_calculation": ["The learned potential PET-OMat, finite-difference Hessian to precondition DFT's relaxation, 9 runs (20 atoms): 8 to 13 s each on 4 vCPUs (AMD EPYC), summing to 92 s.", "VASP, revTPSS relaxation in a fixed cell for the elastic constants, 9 runs (20 atoms, 60 k-points): from 8.3 min (2 steps) to 19 min (4 steps) on 16 vCPUs, summing to 1.8 h.", "Together these used 29 vCPU-hours."]}}